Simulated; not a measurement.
{"series": "Core levels after adsorption of ammonia and the methylamines on bare TiN(100)", "what_changes": "the number of methyl groups", "about": "These values are gathered from the members' own records, and the series may have further members that aren't given here. A pair of members is compared in the methods that have both. The methods disagree on it if two put it in opposite orders, each by more than any stated margin, and it's otherwise too close to tell if one is within that margin. Signs are counted likewise. A percentage is null where the mean size is within the margin. Agreement between methods doesn't show that they're right.", "quantities": [{"quantity": "N 1s binding energy from the Fermi level, in eV", "methods_and_checks": ["Plane-wave PAW DFT in VASP 6.6.1, as the difference of total energies with and without a core hole, corrected on a surface for the hole's periodic images. Each functional takes the same structure, which r²SCAN+rVV10 in our DFT code relaxed, mostly from a learned potential's proposal. Each element's binding energies are tied to one measured line, so the functionals' agreement on their size shows little, and it's their changes between members that test them. The runs have a frozen core, and on our test molecules r²SCAN's 2p shifts of Al, Si, P and S were on average 6 to 7% larger than all-electron PySCF's, by up to 0.6 eV, and some metals' were off by as large a share or more. A small shift whose initial- and final-state parts nearly cancel can be off by a larger one. A member with unlike atoms of an element gives the sort that its note names. Unless the quantity names an element, that atom can be of another element from one member to the next, as the one that binds comes first. Outside metals each face has its own zero, its vacuum level, so a change of binding energy between faces includes that of their potentials, and spectra wouldn't show it as it stands. Members can differ in their site and coverage, and their own records have the known errors."], "members": [{"member": "NH3", "note": "1s of N in NH3, bonded to 3 H, and to Ti of the surface; its sort is unchecked against measurements", "r²SCAN": 400.8, "RPBE": 400.67, "PBEsol": 400.68}, {"member": "MeNH2", "note": "1s of N in MeNH2, bonded to 2 H and C, and to Ti of the surface; its sort is unchecked against measurements", "r²SCAN": 400.92, "RPBE": 400.82, "PBEsol": 400.82}, {"member": "HNMe2", "note": "1s of N in HNMe2, bonded to H and 2 C, and to Ti of the surface; its own record has a doubt; its sort is unchecked against measurements. With a hole in every cell the work function is under 2 eV, so the species probably draws too many electrons.", "r²SCAN": 401.11, "RPBE": 401.03, "PBEsol": 401.04}, {"member": "NMe3", "note": "1s of N in NMe3, bonded to 3 C, and to Ti of the surface; its own record has a doubt; its sort is unchecked against measurements. With a hole in every cell the work function is under 2 eV, so the species probably draws too many electrons.", "r²SCAN": 401.47, "RPBE": 401.37, "PBEsol": 401.41}], "agreement": {"margin": 0.1, "all methods": {"on_each_member's_sign": {"agree": 4, "disagree": 0}, "on_each_pair's_order": {"agree": 6, "disagree": 0}}, "RPBE against r²SCAN": {"on_each_member's_sign": {"agree": 4, "disagree": 0}, "on_each_pair's_order": {"agree": 6, "disagree": 0}, "mean_difference": -0.103, "mean_absolute_difference_as_percent_of_the_mean_size": 0.0, "mean_absolute_difference_in_changes_between_members_as_percent_of_their_mean_size": 6.8}, "PBEsol against r²SCAN": {"on_each_member's_sign": {"agree": 4, "disagree": 0}, "on_each_pair's_order": {"agree": 6, "disagree": 0}, "mean_difference": -0.0875, "mean_absolute_difference_as_percent_of_the_mean_size": 0.0, "mean_absolute_difference_in_changes_between_members_as_percent_of_their_mean_size": 9.5}}}, {"quantity": "shift of the named atom's line from the free molecule's, in eV", "methods_and_checks": ["Plane-wave PAW DFT in VASP 6.6.1, as the difference of total energies with and without a core hole, corrected on a surface for the hole's periodic images. Each functional takes the same structure, which r²SCAN+rVV10 in our DFT code relaxed, mostly from a learned potential's proposal. Each element's binding energies are tied to one measured line, so the functionals' agreement on their size shows little, and it's their changes between members that test them. The runs have a frozen core, and on our test molecules r²SCAN's 2p shifts of Al, Si, P and S were on average 6 to 7% larger than all-electron PySCF's, by up to 0.6 eV, and some metals' were off by as large a share or more. A small shift whose initial- and final-state parts nearly cancel can be off by a larger one. A member with unlike atoms of an element gives the sort that its note names. Unless the quantity names an element, that atom can be of another element from one member to the next, as the one that binds comes first. Outside metals each face has its own zero, its vacuum level, so a change of binding energy between faces includes that of their potentials, and spectra wouldn't show it as it stands. Members can differ in their site and coverage, and their own records have the known errors."], "members": [{"member": "NH3", "note": "1s of N in NH3, bonded to 3 H, and to Ti of the surface; counted from free NH3's N bonded to 3 H; its sort is unchecked against measurements", "r²SCAN": -2.01, "RPBE": -2.23, "PBEsol": -1.93}, {"member": "MeNH2", "note": "1s of N in MeNH2, bonded to 2 H and C, and to Ti of the surface; counted from free MeNH2's N bonded to 2 H and C; its sort is unchecked against measurements", "r²SCAN": -1.47, "RPBE": -1.63, "PBEsol": -1.42}, {"member": "HNMe2", "note": "1s of N in HNMe2, bonded to H and 2 C, and to Ti of the surface; counted from free HNMe2's N bonded to H and 2 C; its own record has a doubt; its sort is unchecked against measurements. With a hole in every cell the work function is under 2 eV, so the species probably draws too many electrons.", "r²SCAN": -1.04, "RPBE": -1.18, "PBEsol": -1.02}, {"member": "NMe3", "note": "1s of N in NMe3, bonded to 3 C, and to Ti of the surface; counted from free NMe3's N bonded to 3 C; its own record has a doubt; its sort is unchecked against measurements. With a hole in every cell the work function is under 2 eV, so the species probably draws too many electrons.", "r²SCAN": -0.57, "RPBE": -0.75, "PBEsol": -0.6}], "agreement": {"margin": 0.1, "all methods": {"on_each_member's_sign": {"agree": 4, "disagree": 0}, "on_each_pair's_order": {"agree": 6, "disagree": 0}}, "RPBE against r²SCAN": {"on_each_member's_sign": {"agree": 4, "disagree": 0}, "on_each_pair's_order": {"agree": 6, "disagree": 0}, "mean_difference": -0.175, "mean_absolute_difference_as_percent_of_the_mean_size": 13.8, "mean_absolute_difference_in_changes_between_members_as_percent_of_their_mean_size": 5.5}, "PBEsol against r²SCAN": {"on_each_member's_sign": {"agree": 4, "disagree": 0}, "on_each_pair's_order": {"agree": 6, "disagree": 0}, "mean_difference": 0.03, "mean_absolute_difference_as_percent_of_the_mean_size": 3.5, "mean_absolute_difference_in_changes_between_members_as_percent_of_their_mean_size": 7.6}}}, {"quantity": "shift from the substrate's own line, of a surface atom that the species has changed, in eV", "methods_and_checks": ["Plane-wave PAW DFT in VASP 6.6.1, as the difference of total energies with and without a core hole, corrected on a surface for the hole's periodic images. Each functional takes the same structure, which r²SCAN+rVV10 in our DFT code relaxed, mostly from a learned potential's proposal. Each element's binding energies are tied to one measured line, so the functionals' agreement on their size shows little, and it's their changes between members that test them. The runs have a frozen core, and on our test molecules r²SCAN's 2p shifts of Al, Si, P and S were on average 6 to 7% larger than all-electron PySCF's, by up to 0.6 eV, and some metals' were off by as large a share or more. A small shift whose initial- and final-state parts nearly cancel can be off by a larger one. A member with unlike atoms of an element gives the sort that its note names. Unless the quantity names an element, that atom can be of another element from one member to the next, as the one that binds comes first. Outside metals each face has its own zero, its vacuum level, so a change of binding energy between faces includes that of their potentials, and spectra wouldn't show it as it stands. Members can differ in their site and coverage, and their own records have the known errors."], "members": [{"member": "NH3", "note": "2p3/2 of surface Ti bonded to 5 N, and to N of the species; its sort is unchecked against measurements", "r²SCAN": 0.15, "RPBE": 0.12, "PBEsol": 0.11}, {"member": "MeNH2", "note": "2p3/2 of surface Ti bonded to 5 N, and to N of the species; its sort is unchecked against measurements", "r²SCAN": 0.15, "RPBE": 0.11, "PBEsol": 0.11}, {"member": "HNMe2", "note": "2p3/2 of surface Ti bonded to 5 N, and to N of the species; its sort is unchecked against measurements", "r²SCAN": 0.17, "RPBE": 0.13, "PBEsol": 0.13}, {"member": "NMe3", "note": "2p3/2 of surface Ti bonded to 5 N, and to N of the species; its sort is unchecked against measurements", "r²SCAN": 0.18, "RPBE": 0.14, "PBEsol": 0.15}], "agreement": {"margin": 0.1, "all methods": {"on_each_member's_sign": {"agree": 4, "disagree": 0}, "on_each_pair's_order": {"agree": 0, "disagree": 0, "too_close_to_tell": 6}}, "RPBE against r²SCAN": {"on_each_member's_sign": {"agree": 4, "disagree": 0}, "on_each_pair's_order": {"agree": 0, "disagree": 0, "too_close_to_tell": 6}, "mean_difference": -0.0375, "mean_absolute_difference_as_percent_of_the_mean_size": 23.1, "mean_absolute_difference_in_changes_between_members_as_percent_of_their_mean_size": null}, "PBEsol against r²SCAN": {"on_each_member's_sign": {"agree": 4, "disagree": 0}, "on_each_pair's_order": {"agree": 0, "disagree": 0, "too_close_to_tell": 6}, "mean_difference": -0.0375, "mean_absolute_difference_as_percent_of_the_mean_size": 23.1, "mean_absolute_difference_in_changes_between_members_as_percent_of_their_mean_size": null}}}, {"quantity": "C 1s binding energy from the Fermi level, in eV", "methods_and_checks": ["Plane-wave PAW DFT in VASP 6.6.1, as the difference of total energies with and without a core hole, corrected on a surface for the hole's periodic images. Each functional takes the same structure, which r²SCAN+rVV10 in our DFT code relaxed, mostly from a learned potential's proposal. Each element's binding energies are tied to one measured line, so the functionals' agreement on their size shows little, and it's their changes between members that test them. The runs have a frozen core, and on our test molecules r²SCAN's 2p shifts of Al, Si, P and S were on average 6 to 7% larger than all-electron PySCF's, by up to 0.6 eV, and some metals' were off by as large a share or more. A small shift whose initial- and final-state parts nearly cancel can be off by a larger one. A member with unlike atoms of an element gives the sort that its note names. Unless the quantity names an element, that atom can be of another element from one member to the next, as the one that binds comes first. Outside metals each face has its own zero, its vacuum level, so a change of binding energy between faces includes that of their potentials, and spectra wouldn't show it as it stands. Members can differ in their site and coverage, and their own records have the known errors."], "members": [{"member": "MeNH2", "note": "1s of C in MeNH2, bonded to 3 H and N; its sort is unchecked against measurements", "r²SCAN": 287.29, "RPBE": 287.12, "PBEsol": 287.08}, {"member": "HNMe2", "note": "1s of C in HNMe2, bonded to 3 H and N; its own record has a doubt; its sort is unchecked against measurements. With a hole in every cell the work function is under 2 eV, so the species probably draws too many electrons.", "r²SCAN": 287.18, "RPBE": 287.03, "PBEsol": 286.97}, {"member": "NMe3", "note": "1s of C in NMe3, bonded to 3 H and N; its own record has a doubt; its sort is unchecked against measurements. With a hole in every cell the work function is under 2 eV, so the species probably draws too many electrons.", "r²SCAN": 287.1, "RPBE": 286.96, "PBEsol": 286.88}], "agreement": {"margin": 0.1, "all methods": {"on_each_member's_sign": {"agree": 3, "disagree": 0}, "on_each_pair's_order": {"agree": 1, "disagree": 0, "too_close_to_tell": 2}}, "RPBE against r²SCAN": {"on_each_member's_sign": {"agree": 3, "disagree": 0}, "on_each_pair's_order": {"agree": 1, "disagree": 0, "too_close_to_tell": 2}, "mean_difference": -0.153, "mean_absolute_difference_as_percent_of_the_mean_size": 0.1, "mean_absolute_difference_in_changes_between_members_as_percent_of_their_mean_size": 15.8}, "PBEsol against r²SCAN": {"on_each_member's_sign": {"agree": 3, "disagree": 0}, "on_each_pair's_order": {"agree": 2, "disagree": 0, "too_close_to_tell": 1}, "mean_difference": -0.213, "mean_absolute_difference_as_percent_of_the_mean_size": 0.1, "mean_absolute_difference_in_changes_between_members_as_percent_of_their_mean_size": 5.3}}}]}